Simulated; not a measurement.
{"formula": "La2Bi2TeSe", "space_group": "P4mm", "property": "optical response and colour of a metal", "method": {"name": "r²SCAN+rVV10", "program": "dft", "known_error": "In our tests on 21 metals, its reflectance near 633 nm missed the measured one by 4 percentage points in the median, but by 19 to 28 in copper, TiN and AuAl₂, and in an earlier test by 38 in VN."}, "notes": ["The spectrum is that of independent particles, without local fields or spin–orbit coupling. The free electrons' damping isn't calculated, but taken as 0.1 eV. The transitions between bands are smeared by 0.1 eV, and their lifetimes, which would smooth peaks and dips, are left out.", "A reflectance is a flat surface's at normal incidence, and the colour is that of its mirror reflection in daylight. They and ε are means over polarisations. The film is free-standing and has that mean ε, and the sunlight is AM1.5G. The sphere is far smaller than the wavelength, and a value for a range is a mean over photon energy. The dip is the lowest clear local minimum from 390 to 750 nm, and its place is only rough.", "r²SCAN+rVV10 misplaces the f levels of La, so the transitions from or to them are unreliable.", "The lowest plasmon is taken as the first energy at which ε₁ rises through zero with an ε₂ under 2, or under 5 if that zero is sharp. The strongest peak of energy loss can lie far higher. Over 8 eV ε₁ often grazes zero, so the plasmon can be many eV wide, and another zero could have counted. Its energy hasn't been tested against measurement."], "structure": {"cell": {"a": 4.421, "c": 9.525}, "sites": [["La", "1a", 0, 0, 0], ["La", "1b", 0.5, 0.5, 0.4109], ["Bi", "2c", 0.5, 0, 0.706], ["Te", "1a", 0, 0, 0.3351], ["Se", "1b", 0.5, 0.5, 0.0753]], "relaxed_in": "r²SCAN+rVV10", "starting_structure": "a calculated one from the Open Quantum Materials Database"}, "values": {"unscreened_plasma_energy_of_free_electrons_eV": 4.46, "least_unscreened_plasma_energy_over_polarisations_eV": 0.46, "polarisation_of_plasmon_and_onset": "across c", "lowest_plasmon_eV": 14.64, "interband_onset_eV": null, "reflectance_percent": {"450 nm": 36, "550 nm": 34, "633 nm": 28, "650 nm": 29}, "permittivity_at_633_nm": {"ε1": 5.5, "ε2": 4.3}, "dip_in_reflectance": {"wavelength_nm": 640, "reflectance_percent": 28}, "interband_ε2": {"0.5 eV": 15, "0.75 eV": 8.8, "1 eV": 6.1, "1.25 eV": 4.1, "1.5 eV": 3.3, "2 eV": 4.5, "3 eV": 11, "5 eV": 9.4}, "colour_CIELAB": {"L*": 64, "a*": 1, "b*": -4, "C*": 4}, "sunlight_absorbed_by_an_opaque_piece_percent": 48, "daylight_through_a_10_nm_film_percent": 53, "width_of_hyperbolic_range_eV": 1.44, "absorption_of_a_small_sphere_in_water_um2_per_um3": {"400 to 700 nm": 18, "700 to 1350 nm": 10}, "mean_interband_ε2_from_800_to_2500_nm": 7.0}, "ground_state": {"method": "r²SCAN+rVV10", "program": "dft", "energy_above_hull_meV_per_atom": 35, "magnetic_order": "none"}, "notes_on_the_results": {"notes": ["The free electrons' plasma energy is 4.46 eV (5.5 across c and 0.5 along c). The plasmon is given for light polarised across c, where the crystal conducts best. That polarisation's ε₁ first rises through zero at 1.90 eV, but with an ε₂ of 3.9 that is too damped to count as a plasmon. With such a loss a zero counts only if its width is under a fifth of its energy, and this one's width is 0.41 eV. The lowest zero that is sharp, or has little loss, is the plasmon at 14.64 eV.", "Up to 8 eV, the mean ε₂ of the transitions between bands has a local peak of 12 at 4.2 eV. For light polarised across c, the ε₂ of the transitions between bands is already over 1 at 0.3 eV, the lowest energy that is looked at, so no onset is given. A clear window, in which it stays under 1 just above the plasmon, is looked for only where the plasmon lies under 5 eV.", "At 633 nm, depending on the polarisation, it reflects 25% across c and 35% along c, a contrast of 9 points by the unrounded values.", "Between 0.5 and 5 eV, a small sphere of it in water absorbs with its most prominent peak at 1.73 eV, where its cross-section for each volume is 41 μm² per μm³ and ε is −3.5 + 3.1i for the polarisation that absorbs most. By 5 eV that cross-section has risen further, to 51. The sphere's plasmon needs ε₁ near −3.5 and a small ε₂.", "From 0.3 eV, the lowest energy that is looked at, to 1.74 eV the crystal is hyperbolic: ε₁ is negative for one polarisation and positive for another, and in both larger in size than ε₂. The loss matters least at 0.84 eV, where ε is −52 + 14i across c and 18 + 4.6i along c. Its upper end is set by the negative ε₁, and just beyond it ε is −3.1 + 3.1i across c."]}, "run_times": {"this_property": ["r²SCAN+rVV10 single point with independent-particle optics (6 atoms, 192 k-points, 48-point k-mesh for the optics, 117 bands, k·p interpolation between the k-points): 79 s on 4 vCPUs (AMD EPYC)."]}}